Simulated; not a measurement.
{"formula": "Ti4C3N", "space_group": "R-3m", "property": "Raman spectrum", "method": {"name": "harmonic modes at Γ, from force constants by perturbation theory in r²SCAN", "program": "The DFT code, with our own scripts for the modes and their symmetries", "known_error": "In our tests on 8 metals, half of 23 measured Raman lines were met within 2.1%, but three were 13 to 15% off."}, "notes": ["Only a few kinds of bond are examined in naming a mode's motion, so it may also stretch others.", "The lines' areas aren't calculated.", "The k-points can move a metal's low modes far: in our tests a denser mesh raised one by half in one metal, and made a large imaginary one real in another."], "caution": "Some of these results are doubtful; see the notes after them.", "values": {"lines_allowed_by_symmetry": 6, "strongest_line_cm-1": null, "strongest_line_percent_of_area": null, "strongest_line_efficiency_1e-9_per_cm_per_sr": null, "total_efficiency_1e-9_per_cm_per_sr": null, "lines": [{"frequency_cm-1": 157, "symmetry": "Eg", "kinetic_energy_and_motion": "Ti 93%"}, {"frequency_cm-1": 250, "symmetry": "Eg", "kinetic_energy_and_motion": "Ti 99%"}, {"frequency_cm-1": 294, "symmetry": "A1g", "kinetic_energy_and_motion": "Ti 94%"}, {"frequency_cm-1": 463, "symmetry": "A1g", "kinetic_energy_and_motion": "Ti 100%"}, {"frequency_cm-1": 567, "symmetry": "Eg", "kinetic_energy_and_motion": "C 93%; stretches Ti–C"}, {"frequency_cm-1": 649, "symmetry": "A1g", "kinetic_energy_and_motion": "C 94%; stretches Ti–C"}], "optical_modes_by_where_symmetry_allows_them": {"Raman": "3A1g + 3Eg", "infrared": "4A2u + 4Eu"}}, "structure": {"cell": {"a": 3.044, "c": 29.805}, "sites": [["Ti", "6c", 0, 0, 0.1241], ["Ti", "6c", 0, 0, 0.3746], ["C", "3a", 0, 0, 0], ["C", "6c", 0, 0, 0.2487], ["N", "3b", 0, 0, 0.5]], "relaxed_in": "r²SCAN", "starting_structure": "a calculated one from the Materials Project"}, "ground_state": {"method": "r²SCAN", "program": "dft", "energy_above_hull_meV_per_atom": 6, "magnetic_order": "none"}, "notes_on_the_results": {"notes": ["In r²SCAN the crystal has no gap, so any laser would be in resonance.", "A separate calculation of its harmonic spectrum, by frozen waves, found no imaginary mode at its own wavevectors."]}, "run_times": {"this_property": ["r²SCAN DFPT Γ-point phonons with their ground state (8 atoms, 1,024 k-points): 7.5 min on 16 vCPUs (AMD EPYC)."]}}